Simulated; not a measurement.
{"material": "amorphous Si₄₀Al₃₆La₂₄ oxide", "nominal_atomic_percent": {"Al": 13.33, "La": 8.89, "O": 62.96, "Si": 14.81}, "how_its_cells_were_made": "The learned potential PET-MAD-S 1.6 cooled 6 melts of about 99 atoms (starting temperature 3600 to 4300 K) at 79 to 95 K/ps, with its pressure corrected to DFT's, to 45% of their starting temperature, and then to 300 K in a few ps. VASP, in r²SCAN+rVV10 without spin, then relaxed each glass's atoms and volume at 0 K. Springs kept the hot anions from pairing. So fast a quench leaves more disorder than a real glass has, and the composition may really crystallise or unmix.", "cell": "Number 5 of 6. One cell's values scatter about the glass's.", "atoms_in_the_cell": {"Al": 13, "La": 9, "O": 63, "Si": 15}, "structure": {"method": "A learned potential's quench, last relaxed in r²SCAN+rVV10 by our DFT code.", "cubic_cell_side_angstrom": 11.093, "positions_angstrom": {"Al": [[9.69, 7.68, 0.83], [9.32, 8.72, 8.47], [3.12, 7.09, 6.32], [4.8, 10.0, 5.8], [7.79, 9.78, 5.97], [2.01, 9.5, 6.6], [3.63, 4.51, 7.21], [4.76, 1.32, 3.67], [8.93, 8.73, 3.42], [2.82, 8.49, 1.41], [10.79, 8.23, 6.14], [10.83, 0.34, 9.87], [4.33, 5.48, 1.87]], "La": [[2.24, 1.03, 1.49], [6.91, 6.64, 7.0], [2.77, 1.56, 8.25], [10.2, 0.82, 6.82], [8.49, 4.86, 2.15], [9.62, 4.15, 8.92], [7.73, 10.35, 0.0], [3.62, 6.47, 10.01], [8.17, 1.29, 3.47]], "O": [[10.52, 8.07, 4.24], [5.95, 5.92, 2.42], [8.92, 8.6, 6.65], [4.77, 0.5, 6.66], [6.31, 9.72, 1.78], [0.73, 2.42, 0.76], [1.46, 7.73, 6.28], [1.96, 3.86, 7.28], [10.62, 3.72, 6.49], [9.31, 4.8, 4.26], [7.75, 7.44, 3.59], [1.48, 6.41, 3.69], [3.36, 2.01, 10.48], [4.84, 1.6, 1.95], [6.49, 2.29, 7.48], [0.53, 5.55, 9.47], [9.65, 2.52, 2.34], [10.4, 7.86, 10.35], [3.39, 4.62, 3.03], [9.27, 9.1, 1.74], [5.84, 2.83, 10.85], [1.26, 1.78, 5.87], [3.62, 9.84, 2.19], [4.05, 4.54, 0.38], [3.13, 5.54, 5.49], [7.88, 0.15, 6.89], [6.8, 3.28, 2.31], [9.84, 0.95, 0.08], [0.24, 9.87, 6.51], [5.14, 10.67, 4.07], [4.09, 3.98, 8.97], [8.84, 1.93, 8.48], [7.31, 1.1, 1.2], [1.14, 10.53, 10.54], [3.17, 8.99, 10.79], [1.32, 3.97, 4.56], [8.5, 10.13, 4.39], [5.95, 1.97, 4.78], [5.1, 8.14, 3.57], [0.49, 1.4, 8.66], [3.7, 8.73, 6.33], [5.8, 6.91, 10.14], [2.56, 10.73, 5.46], [4.25, 3.05, 6.47], [8.86, 2.39, 5.36], [1.6, 7.97, 9.22], [3.09, 1.64, 3.89], [7.91, 5.7, 9.15], [6.79, 0.32, 9.34], [2.47, 10.17, 8.29], [9.8, 10.3, 8.99], [10.5, 7.44, 7.91], [1.21, 8.45, 2.09], [10.44, 6.63, 2.03], [3.51, 6.91, 1.3], [8.18, 6.83, 0.46], [7.85, 8.28, 9.32], [4.0, 6.23, 7.63], [8.34, 4.76, 6.73], [5.96, 6.19, 5.09], [6.26, 9.06, 6.13], [9.5, 3.68, 0.1], [0.84, 0.51, 3.45]], "Si": [[4.34, 3.31, 10.44], [6.21, 6.93, 3.68], [0.41, 7.4, 3.02], [5.43, 1.96, 6.32], [2.36, 5.13, 4.11], [7.45, 1.15, 8.16], [7.4, 6.88, 10.12], [0.24, 7.07, 9.28], [5.11, 9.57, 2.79], [1.05, 3.42, 6.03], [2.08, 9.49, 9.72], [1.88, 0.81, 4.6], [10.21, 2.39, 0.83], [9.17, 3.97, 5.6], [6.19, 2.24, 1.24]]}}, "density": {"method": "The volume that VASP's r²SCAN+rVV10 gave after the learned potential's quench.", "known_error": "It was 4% from the measured density (root mean square) in 45 oxide glasses and dense films.", "g_per_cm3": 3.69}, "thermal_conductivity": {"method": "Calculated by the harmonic theory of Allen and Feldman, in r²SCAN+rVV10 without spin, by our plane-wave PAW DFT code. That relaxed the cell's atoms again at its volume, to 0.003 eV/Å, and found its force constants by perturbation theory, at 500 eV and Γ. They were interpolated to 4×4×4 wavevectors, with the long-ranged forces of the Born charges. A mode's diffusivity sums its couplings to the others by the heat flux, and we gave that sum's delta function a Gaussian's standard deviation of 1.3 meV, which is four spacings of the lower half of the modes. The modes have Bose–Einstein statistics, and the structure is frozen at every temperature. Anharmonicity, the long free paths of sound waves, any electrons' heat and a film's interfaces are left out.", "known_error": "It usually reads low, and it failed its check on films. For about 55 bulk oxide glasses at room temperature, it gave a median 0.8 of the measured value, and 0.65 to 1.1 for eight in ten. About a quarter of those were measured as diffusivities, which we multiplied by our own heat capacities. For 19 oxide and nitride films the median was 0.8 too, but that range was 0.5 to 1.6, and it predicted the changes between one laboratory's films no better than assuming none. In–Zn and In–Ga–Zn oxides read 0.45 to 0.75, and no oxide of Hf or Zr could be checked. Other temperatures are nearly unchecked, and the cold values can be much lower still, as Si₃N₄'s was at 100 K.", "at_300_k_w_per_m_k": 0.73, "along_x_y_and_z_at_300_k_w_per_m_k": [0.717, 0.68, 0.793], "by_temperature_w_per_m_k": {"100 K": 0.364, "150 K": 0.505, "200 K": 0.605, "250 K": 0.677, "300 K": 0.73, "400 K": 0.802, "500 K": 0.845, "600 K": 0.872}}, "dielectric_response": {"method": "Perturbation theory in r²SCAN+rVV10 by our DFT code, on a shifted 2×2×2 mesh, with the ions' part from the harmonic modes at Γ. One soft mode can dominate that part in a cell.", "known_error": "These weren't themselves checked against measurements. In 356 oxide cells both constants were a median 2% above those of a method in VASP, whose static constant erred by about 25% against measured oxides. That one was 1.6 to 1.8 times too high for five of nine films with much La or Zr, and only 0.4 to 0.6 of the four highest measured constants, those of Nb₂O₅, SrTa₂O₆, LaLuO₃ and a bismuth borate.", "electronic_dielectric_constant": 2.86, "static_dielectric_constant": 9.8, "mean_born_charges_e": {"Al": 2.73, "La": 3.95, "O": -1.88, "Si": 3.18}}, "run_times": ["r²SCAN+rVV10 relaxation, perturbation theory with a field and Allen–Feldman sums in our DFT code (100 atoms): 484 s on 16 vCPUs (AMD EPYC)."]}